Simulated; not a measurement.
{"formula": "Li4HI5", "space_group": "Cm", "property": "band gap", "method": {"name": "HSE06, without phonons or spin–orbit coupling, but for the values that name the coupling", "program": "dft", "known_error": "In our tests on 150 semiconductors to which it gave 1 to 4 eV, HSE06 missed the measured gap by 0.3 eV on average, and was up to about 1 eV too narrow in ionic ones."}, "notes": ["The change that spin–orbit coupling makes to the gap is from HSE06 made self-consistent with it.", "In our tests on 16 gaps under 4 eV, HSE06 with the coupling was 0.2 eV narrower than measured on average, and it can be 1 eV narrower in an ionic crystal.", "Coordinates of k are in the reciprocal axes of the conventional cell."], "values": {"band_gap_eV": 4.0, "gap_type": "indirect", "valence_top_at": "Γ", "conduction_bottom_at": "zone-boundary point k = (1, 0, 0)", "least_direct_gap_eV": 4.03, "least_direct_gap_at": "Γ", "band_gap_with_spin_orbit_eV": 3.67, "least_direct_gap_with_spin_orbit_eV": 3.71}, "structure": {"cell": {"a": 7.789, "b": 4.542, "c": 17.655, "beta": 93.33}, "sites": [["Li", "2a", 0, 0, 0], ["Li", "2a", 0.0601, 0, 0.4125], ["Li", "2a", 0.3627, 0, 0.2056], ["Li", "2a", 0.6391, 0, 0.7953], ["H", "2a", 0.8151, 0, 0.5261], ["I", "2a", 0.0026, 0, 0.5723], ["I", "2a", 0.022, 0, 0.1603], ["I", "2a", 0.2976, 0, 0.7473], ["I", "2a", 0.387, 0, 0.3656], ["I", "2a", 0.6592, 0, 0.955]], "relaxed_in": "r²SCAN+rVV10", "starting_structure": "a calculated one from the Alexandria database"}, "ground_state": {"method": "r²SCAN+rVV10", "program": "dft", "energy_above_hull_meV_per_atom": 36, "band_gap_eV": 3.36, "band_gap_with_spin_orbit_eV": 3.06, "magnetic_order": "none"}, "run_times": {"this_property": ["HSE06 single point with band energies, 2 runs (10 atoms): 22 s (15 k-points, bands at 2 k-points) and 31 s (16 k-points, bands at 4 k-points) on 16 vCPUs (Intel Xeon).", "HSE06+SOC single point with band energies (10 atoms, 15 k-points, bands at 2 k-points): 1.7 min on 16 vCPUs (Intel Xeon).", "Together these used 42 vCPU-minutes."]}}